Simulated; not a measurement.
{"formula": "YMoB4", "space_group": "Pbam", "property": "point defect", "of": {"defect": "Y vacancy"}, "method": {"name": "HSE06 supercell at one k-point, with the atoms held where r²SCAN left them after a search in PBEsol, and corrected for its size", "program": "VASP 6.6.1, with our DFT code for the band gap and the permittivities, our DFT code for the step to the valence-band top, and pydefect 0.10.1 for the correction", "known_error": "This sort of defect wasn't checked systematically, but donors' levels deeper than 0.1 eV were 0.3 eV from measured ones on average, and anion vacancies' 0.5 eV. Any check of this hybrid's levels against measurement, here or in the notes, used r²SCAN's step from the supercell's highest filled level to the valence-band top. None was repeated with the hybrid's own step, which is used here. That step is calculated in our DFT code, and is taken to be the same in VASP."}, "notes": ["Charges from +3 to −3 were calculated, in a supercell of 96 atoms whose images lie 9.4 Å apart. There, at one mean-value k-point, away from Γ, VASP relaxed 15 defect structures with PBEsol, and then, with r²SCAN, the best at each charge that the defect held. A relaxation stops, often at its first step in the second functional, once it is predicted to gain under 4 meV more in the first or 8 meV in the second, and that gain is counted. One that runs out of steps may have up to 50 meV left. The size correction (after Kumagai and Oba) uses a static permittivity of 29 to 34 by axis, from our DFT code's perturbation theory with r²SCAN. That functional gives this crystal a direct gap of only 0.46 eV, so the permittivity is a rough one, from a coarse k-mesh that avoids the points of high symmetry.", "The remaining notes are on the crystal's structure and ground state.", "In an intermetallic compound, boride, carbide or silicide of a transition metal, the gap in r²SCAN can be too wide as well as too narrow."], "caution": "Some of these results are doubtful; see the notes after them.", "values": {"host_band_gap_eV": 0.53, "stable_charges": null, "transition_levels": [{"charges": "0/-1", "above_valence_band_eV": null, "below_conduction_band_eV": null}, {"charges": "-1/-2", "above_valence_band_eV": null, "below_conduction_band_eV": null}, {"charges": "-2/-3", "above_valence_band_eV": 0.4, "below_conduction_band_eV": 0.12}]}, "structure": {"cell": {"a": 6.024, "b": 11.638, "c": 3.623}, "sites": [["Y", "4g", 0.1272, 0.1496, 0], ["Mo", "4g", 0.1285, 0.417, 0], ["B", "4h", 0.0241, 0.6933, 0.5], ["B", "4h", 0.1138, 0.5473, 0.5], ["B", "4h", 0.1339, 0.9682, 0.5], ["B", "4h", 0.2141, 0.8142, 0.5]], "relaxed_in": "r²SCAN", "starting_structure": "a measured one from the Crystallography Open Database"}, "ground_state": {"method": "r²SCAN", "program": "our DFT code", "energy_above_hull_meV_per_atom": 0, "magnetic_order": "none"}, "notes_on_the_results": {"notes": ["VASP then ran HSE06 on four of the defect's structures and on the perfect cell, with the atoms held. Those are the states that were stable in r²SCAN or might become so, and the hybrid hasn't tested any other charge. The valence-band top is the perfect cell's highest level, moved by HSE06's own step from its k-point to the true top, and the gap of 0.5 eV is HSE06's by our DFT code. The step from the perfect cell's highest filled level to the valence-band top is 0.54 eV, by two HSE06 runs in our DFT code on r²SCAN's structures: the perfect supercell at its one k-point, and the crystal's own cell on a k-mesh. Having only one k-point shifts that level, usually downwards through the exact exchange, and counting the step from it cancels that error.", "As the Fermi level rises through the gap, the defect's charge seems to go from 0 to −1, then −2, then −3. (0/−1) isn't settled: at a charge of 0, a further hole may well be held like the one before it, but this method can't show by how much. (−1/−2) isn't settled: at a charge of −1, a further hole may well be held like the one before it, but this method can't show by how much. (−2/−3) lies 0.40 eV above the valence-band top and 0.12 eV below the conduction-band bottom. It isn't known whether the defect can turn positive.", "Counting from the valence-band top, the study from r²SCAN's energies, in the same gap, has (0/−1) not settled; (−1/−2) not settled; (−2/−3) at 0.50 eV. Not all of that study's levels are settled.", "At a charge of −2, with one unpaired electron and 68% of the atoms' spin on two Mo, its 14 nearest B (at first 2.67 to 2.82 Å away) move by under 0.05 Å on average, and its 4 nearest Mo (at first 3.08 to 3.12 Å away) move about 0.05 Å inwards. At a charge of −3, its 14 nearest B (at first 2.67 to 2.82 Å away) move by under 0.05 Å on average, and its 4 nearest Mo (at first 3.08 to 3.12 Å away) move by under 0.05 Å on average.", "That near the conduction-band bottom, and at so high a charge, (−2/−3) may not lie in the gap at all, given the error of the correction for the cell's size.", "These further numbers aren't settled. By HSE06's own states, at −1, −2 and −3, (−1/−2) lies 0.01 eV inside the valence band."]}, "run_times": {"this_property": ["Our DFT code, r²SCAN single point (24 atoms, 32 k-points): 6 s on 4 vCPUs (AMD EPYC 9R45).", "Our DFT code, HSE06 single point with band energies (24 atoms, 64 k-points, bands at 6 k-points): 3.3 min on 16 vCPUs (Intel Xeon).", "Our DFT code, r²SCAN single point with band energies (24 atoms, 72 k-points, bands at 4 k-points): 10 s on 4 vCPUs (AMD EPYC).", "Our DFT code, r²SCAN DFPT permittivity and Born charges with their ground state (24 atoms, 30 k-points): 3.0 min on 16 vCPUs (Intel Xeon).", "Our DFT code, r²SCAN DFPT Γ-point phonons with their ground state (24 atoms, 30 k-points): 32 min on 16 vCPUs (Intel Xeon).", "pydefect, finite-size charge corrections, 22 runs: 2 to 4 s each on 4 vCPUs, summing to 60 s.", "Our DFT code, HSE06 single point of the perfect supercell for the step to the valence-band top (96 atoms, 1 k-point): 23 s on 16 vCPUs (Intel Xeon).", "Our DFT code, HSE06 single point with band edges for the step to the valence-band top (24 atoms, 84 k-points): 25 s on 16 vCPUs (Intel Xeon).", "Its runs, timed or not, include those on the perfect crystal, and the semilocal search for the defect's structures."]}}